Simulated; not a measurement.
{"formula": "RbTl2PaF8", "space_group": "I-4m2", "property": "spin–orbit splittings at the band edges", "method": {"name": "r²SCAN with spin–orbit coupling", "program": "dft", "known_error": "In our tests on 11 semiconductors with no atom heavier than tellurium, r²SCAN's split-off energies were typically 5% under the measured ones (in Carrier and Wei, arXiv:cond-mat/0403409), while its gaps are usually too narrow, and its spin splittings have had only one test against measurement (Sakano et al., arXiv:1205.3005)."}, "notes": ["The bands, and so the gap, were made self-consistent with spin–orbit coupling, with no atom moved.", "Coordinates of k are in the reciprocal axes of the conventional cell.", "The remaining notes are on the crystal's structure and ground state.", "Few compounds of Pa have been made, so a missing competing phase is likelier than usual.", "Where empty 5f levels set the gap, that in r²SCAN can be far narrower than a hybrid functional's, and we haven't tested it against measurement.", "With spin–orbit coupling a gap in r²SCAN is usually too narrow, so it needn't be nearer the real one than the gap without."], "structure": {"cell": {"a": 6.168, "c": 12.21}, "sites": [["Rb", "2a", 0, 0, 0], ["Tl", "2b", 0, 0, 0.5], ["Tl", "2c", 0, 0.5, 0.25], ["Pa", "2d", 0, 0.5, 0.75], ["F", "16j", 0.2075, 0.2925, 0.855]], "relaxed_in": "r²SCAN", "starting_structure": "a calculated one from the Alexandria database"}, "values": {"r²SCAN_gap_without_the_coupling_eV": 3.79, "r²SCAN_gap_with_the_coupling_eV": 3.52, "valence_top_at": "near k = (0.46, 0.46, 0)", "conduction_bottom_at": "Γ", "valence_spin_splitting_meV": 5, "conduction_spin_splitting_meV": 0, "conduction_spin_splitting_coefficient_α_eV_Å": "under 0.05"}, "ground_state": {"method": "r²SCAN", "program": "dft", "energy_above_hull_meV_per_atom": 5, "magnetic_order": "none"}, "notes_on_the_results": {"notes": ["Without the coupling, neither edge is a threefold level that lies clear of the other bands, so no split-off energy is given.", "Spins at the valence edge: the band's two branches lie 5.3 meV apart. The edge lies 0.060 Å⁻¹ from the zone-boundary point k = (0.5, 0.5, 0), where time reversal makes them meet, and 6.9 meV higher than the band there. That is more than the splitting, so the edge has been moved by something else, and no linear coefficient describes it. Close to that point the band's branches part by 2αk, with α of 0.13 eV Å along [1 1 0] and next to nothing across it, which doesn't count as the edge's.", "Spins at the conduction edge: the band's two branches lie within 1 meV of each other. Near Γ they have no splitting that is linear in k, or one with a coefficient under 0.05 eV Å. The fit gives about 0.013, which is too small to be resolved here."]}, "run_times": {"this_property": ["r²SCAN+SOC single point with band energies (12 atoms, 36 k-points, with a search for the band edges over many further k-points): 13 s on 16 vCPUs (AMD EPYC)."]}}